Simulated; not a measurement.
{"formula": "K2Mn(SO4)2·2H2O", "space_group": "P-1", "property": "the band gap in LAK, TASK, mTASK or HLE17, semilocal stand-ins for a hybrid", "method": {"name": "a meta-GGA made for gaps, starting from the crystal as relaxed in r²SCAN+U (U = 1.7 eV on Mn)", "program": "VASP 6.6.1", "settings": {"functional": "LAK"}, "run_in": "LAK", "in_general": "Each meta-GGA is self-consistent on the ground state's structure and magnetic order, without spin–orbit coupling. Against measured gaps, our mean signed errors for s–p semiconductors and for insulators over 4.5 eV were: TASK +0.1 and −0.5 eV, mTASK +0.4 and +0.5, LAK −0.2 and −2.4, HLE17 −0.3 and −1.7, and r²SCAN −0.6 and −2.5. All were low for oxides with empty d shells, and TASK averaged −0.7 in oxides and fluorides. VASP gives the levels, and our own scripts find the band edges. Any check in GPAW calls Libxc through a wrapper of our own for LAK and HLE17, and makes some of its PAW files afresh."}, "values": {"band_gap_in_LAK_in_eV": 4.03, "excess_of_the_least_direct_gap_over_the_band_gap_in_LAK_in_eV": 0.18}, "structure": {"cell": {"a": 6.543, "b": 7.312, "c": 10.693, "alpha": 72.76, "beta": 74.07, "gamma": 69.93}, "sites": [["K", "2i", 0.2102, 0.249, 0.0994], ["K", "2i", 0.2635, 0.733, 0.43], ["Mn", "2i", 0.2465, 0.0321, 0.7496], ["H", "2i", 0.1616, 0.4315, 0.7173], ["H", "2i", 0.2638, 0.6563, 0.8612], ["H", "2i", 0.3694, 0.6769, 0.7082], ["H", "2i", 0.3659, 0.3355, 0.7923], ["S", "2i", 0.2559, 0.7748, 0.075], ["S", "2i", 0.2679, 0.2274, 0.4138], ["O", "2i", 0.0746, 0.3693, 0.36], ["O", "2i", 0.1113, 0.8752, 0.1846], ["O", "2i", 0.142, 0.6585, 0.0417], ["O", "2i", 0.1903, 0.1068, 0.5468], ["O", "2i", 0.235, 0.7271, 0.7721], ["O", "2i", 0.2931, 0.3187, 0.729], ["O", "2i", 0.3087, 0.9327, 0.9558], ["O", "2i", 0.3929, 0.087, 0.323], ["O", "2i", 0.4165, 0.3324, 0.4255], ["O", "2i", 0.4646, 0.6446, 0.1184]], "relaxed_in": "r²SCAN+U (U = 1.7 eV on Mn)", "starting_structure": "a measured one from the Crystallography Open Database"}, "notes_on_the_results": {"notes": ["Band gap in LAK, by VASP, on the structure and in the magnetic order that r²SCAN+U gave: 4.03 eV, indirect, from the zone-boundary point k = (0.5, 0.5, 0) to Γ. The least direct gap is 4.21 eV, at Γ. Here k is in the reciprocal axes of the conventional cell.", "Band gap in r²SCAN+U itself, by our DFT code in the ground state: 4.80 eV, indirect, from the zone-boundary point k = (0.5, 0.5, 0) to Γ.", "Moments within atomic spheres in LAK: Mn 4.28 μB (r²SCAN+U has 4.29)."]}, "run_times": {"this_calculation": ["VASP, LAK ground state and band-edge search, including its r²SCAN start (38 atoms, 24 k-points, spin-polarised): 2.3 h on 16 vCPUs (AMD EPYC)."]}}